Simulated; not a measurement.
{"step": "Ti(CH3CH(CH3)O)* + H* → Ti* + CH3CH(CH3)OH*", "face": "TiN(100)", "about": "Part of a network of reactions for the thermal atomic layer deposition of TiN on itself. The slab was cut from the crystal at rev-vdW-DF2's lattice (a = 4.230 Å), and is 6.4 Å thick, with its lowest 50% of atoms held and N and Ti outermost. In rev-vdW-DF2 it had the lowest surface energy of 6 endings with the film's own formula, of 6 low-index faces that aren't polar, each in its smallest cell. In rev-vdW-DF2's tests of this slab with Cl, CO and an adatom, a finer k-mesh than the energies' moved an energy of adsorption by up to 0.03 eV (1.4%), a wider cell (where the site was the same) by 0.010 eV (0.5%), and more held layers by 0.12 eV (6.2%), where the percentages are of those energies' mean size. Its low work function can bring the program's warning of density in the vacuum, but 7.5 Å more vacuum moved the energies of NH₃, NH₂ and Br by under 0.001 eV (0.1% of their binding). Vibrations are taken on a rigid slab, so by the reduced mass the stretch of a bond to one of its N, other than H's, can be a quarter or more too low.", "method": "Plane-wave PAW DFT in our DFT code. rev-vdW-DF2 made the structures and vibrations, from starts that learned potentials proposed, and r²SCAN+rVV10, optB88-vdW and RPBE are single points on those structures. optB88-vdW is close kin to rev-vdW-DF2, so their agreement shows little, and RPBE has no dispersion, so it binds large fragments too weakly. A star marks what is adsorbed. Each fragment is alone in its cell on a clean face, where a film that grows is crowded and rough. Energies are electronic, with no zero-point energy unless they say so. The slab is Ti48N48, with its lowest 48 atoms held, in a cell of 1.07 nm² by 25 Å, with a dipole correction. Its k-mesh is 2×2 shifted for structures and 3×3 for energies, which are extrapolated from a Gaussian smearing of 0.2 eV. Each energy had a search for lower electronic states. rev-vdW-DF2's also tested for a magnet, and the other methods have spin only where it found one. Wavenumbers are with the slab held still, so by the reduced mass the stretch of a bond to one of its atoms is too low, by up to about half where that atom is much the lighter. Reactants and products are each at their lowest found, and apart, from runs that aren't among those timed here. Atoms count as bonded within 1.22 times the sum of their covalent radii plus 0.1 Å, and hollows of different stacking aren't told apart.", "search": "The learned potential PET-MAD began 18 scans and 40 guesses with the bonds half made, and refined the lowest. Another learned potential climbed from 32 copies of the lowest tops. DFT tried 1 of the lowest paths, and a lower one may exist. Moves between sites and conformers are taken to be faster than the step. One calculator jumped between all these structures, which is the likely cause of any warning on its trajectory's energy.", "known_errors": ["Against 15 barriers of small molecules on Ru, Rh, Ir and NiAl, derived from measurements (three are those of functionals that match molecular beams, one of them RPBE), the mean absolute error was 0.41 eV (46% of the mean size) in rev-vdW-DF2, 0.50 (55%) in r²SCAN+rVV10, 0.35 (39%) in optB88-vdW and 0.16 (18%) in RPBE. On average rev-vdW-DF2 put the 7 from the gas 0.56 eV (77%) too low, the 5 splittings on the surface 0.29 eV (31%) too low and the 3 recombinations 0.28 eV (22%) too high. In rev-vdW-DF2, 29 differences between them of over 0.2 eV (0.87 on average) were 58% off, and 86% had the right sign. So rev-vdW-DF2 missed our pass mark (0.2 eV and 25%, with differences under 50% off and 85% right in sign). RPBE met it. Trends between faces are barely tested. No measured case had a halogen, a precursor or a large ligand, or was on Mo or a silicide.", "In all 26 whole reactions that were checked against tabulated enthalpies (of metal halides, carbonyls and RuO₄), all four methods put the way from the gaseous precursor to the film too far uphill, by a mean 1.6 to 1.9 eV a molecule (47% to 57% of the mean size). Their spread doesn't show this error, and how it's shared among the steps is unknown.", "A random 162 steps were searched again on PET-MAD alone, about three times as hard and from another seed. In rev-vdW-DF2 its top was over 0.1 eV lower (about 14% of a typical barrier) in 24, and that much higher in 11. Only 10 of the lower ones were converged saddles that lead to the products, and those were at most 0.5 eV lower.", "As a test of the program alone, VASP made r²SCAN+rVV10 single points on the same structures for 1099 steps of smaller fragments without spin. Its barriers differed from our DFT code's by a mean 0.004 eV (0.6% of their mean size), and by at most 0.03."], "outcome": "The top is a saddle that was converged on DFT's forces, with a negative curvature along its mode. DFT relaxations from its two sides gave the structures before and after it. Those could stop at 0.05 eV/Å, so either may be a shelf and no true minimum. It's the highest point of a path of several stages, not all of which DFT followed.", "top_above_the_reactants_eV": {"rev-vdW-DF2": 1.39, "r²SCAN+rVV10": 1.9, "optB88-vdW": 1.54, "RPBE": 1.41, "range": "0.51 eV, 33% of their mean size (0.51 eV without RPBE)"}, "reaction_energy_eV": {"rev-vdW-DF2": 1.39, "r²SCAN+rVV10": 1.91, "optB88-vdW": 1.54, "RPBE": 1.41, "range": "0.52 eV, 33% of their mean size (0.52 eV without RPBE)", "signs": "agree"}, "rates": {"about": "By transition-state theory, at kT/h over the highest in free energy of the top and the two sides, with no tunnelling, diffusion or count of equivalent paths. Where two fragments meet, a constant is per site, and is to be multiplied by both coverages. The adsorbate's atoms vibrate harmonically on a rigid slab, with imaginary modes and those under 50 cm⁻¹ raised to that, which understates the entropy of what is loosely bound.", "°C": [200, 300, 400], "forward": {"rev-vdW-DF2_zero_point_change_to_the_top_eV": 0.15, "rev-vdW-DF2_prefactor_over_the_top_at_300_°C_per_s": "5.9e+12", "log10_rate_constant_per_s": {"rev-vdW-DF2": [-3.7, -0.8, 1.2], "r²SCAN+rVV10": [-9.1, -5.3, -2.6], "optB88-vdW": [-5.2, -2.1, 0.1], "RPBE": [-3.8, -0.9, 1.1], "range": [5.4, 4.5, 3.8], "range_without_RPBE": [5.4, 4.5, 3.8]}}, "backward": {"rev-vdW-DF2_zero_point_change_to_the_top_eV": -0.02, "rev-vdW-DF2_prefactor_over_the_top_at_300_°C_per_s": "3.5e+12", "log10_rate_constant_per_s": {"rev-vdW-DF2": [12.7, 12.7, 12.7], "r²SCAN+rVV10": [12.9, 12.8, 12.8], "optB88-vdW": [12.8, 12.8, 12.7], "RPBE": [12.7, 12.7, 12.7], "range": [0.2, 0.1, 0.1], "range_without_RPBE": [0.2, 0.1, 0.1]}}}, "in_rev-vdW-DF2": {"apart": {"Ti(CH3CH(CH3)O)*": "Ti to 1 N and 4 Ti; O to 1 Ti", "H*": "H to 1 Ti", "Ti*": "Ti to 2 N and 2 Ti", "CH3CH(CH3)OH*": "O to 1 Ti"}, "along_the_path": {"before": {"eV_against_the_top_on_the_structures_mesh": -0.33, "parting_Ti1–O12_Å": 2.17, "forming_O12–H13_Å": 0.99, "bonded": "Ti to 2 N and 2 Ti"}, "top": {"eV_against_the_top_on_the_structures_mesh": 0.0, "parting_Ti1–O12_Å": 2.65, "forming_O12–H13_Å": 0.99, "bonded": "Ti to 2 N and 2 Ti; O to 1 Ti"}, "after": {"eV_against_the_top_on_the_structures_mesh": -0.05, "parting_Ti1–O12_Å": 3.39, "forming_O12–H13_Å": 0.99, "bonded": "Ti to 2 N and 2 Ti; O to 1 Ti"}}, "at_the_top": {"bonds_to_the_slab_Å": {"Ti1–N(s)": [1.97, 2.15], "Ti1–Ti(s)": [2.42, 2.48], "O12–Ti(s)": [2.5]}, "own_bonds_Å": {"C2–C6": 1.51, "C6–C8": 1.52, "C6–O12": 1.47}, "bader_charge_e": 0.71, "bader_charges_e": {"Ti1": 0.8, "C2": 0.02, "C6": 0.43, "C8": 0.02, "O12": -1.12}, "work_function_eV": {"clean": 3.17, "with_it": 2.5}, "d_band_centre_of_the_bonded_atoms_when_clean_eV": 0.79, "largest_move_of_a_slab_atom_Å": 0.21, "wavenumbers_cm-1": "26i 38 50 83 111 120 134 205 224 265 304 362 425 480 531 782 900 911 924 1071 1096 1152 1235 1318 1346 1365 1372 1427 1429 1444 1452 2909 2932 2939 2999 3005 3013 3018 3401", "structure_Å": "Ti1 0.00 0.00 1.61; C2 1.38 -3.03 3.63; H3 1.97 -3.03 2.70; H4 1.83 -3.74 4.34; H5 1.44 -2.02 4.07; C6 -0.06 -3.41 3.35; H7 -0.09 -4.43 2.92; C8 -0.96 -3.33 4.57; H9 -2.00 -3.59 4.32; H10 -0.95 -2.31 4.99; H11 -0.61 -4.03 5.35; O12 -0.54 -2.50 2.31; H13 -1.50 -2.67 2.15; Ti(s) -1.33 1.17 -0.13; Ti(s) 1.50 -0.69 -0.17; N(s) 0.84 1.37 0.17; N(s) -0.73 -0.95 0.04; Ti(s) -0.32 -3.12 -0.10"}}, "run_times": ["a search for a fragment's poses with the learned potential PET-MAD (108 atoms): 601 s on 16 vCPUs (AMD EPYC).", "a search for a step's saddles with the learned potential PET-MAD (109 atoms): 2,033 s on 16 vCPUs (Intel Xeon).", "rev-vdW-DF2 search for a saddle and its ends in our DFT code, with the learned potential PET-MAD choosing the steps (109 atoms): 905 s on 16 vCPUs (Intel Xeon).", "rev-vdW-DF2 relaxation of a slab in our DFT code (96 atoms): 72 s on 16 vCPUs (Intel Xeon).", "rev-vdW-DF2 single point on a slab in our DFT code, with a search for lower electronic states, 3 runs (96 to 109 atoms): 53 to 479 s each on 16 vCPUs (AMD EPYC, Intel Xeon).", "r²SCAN+rVV10 single point on a slab in our DFT code, with a search for lower electronic states, 2 runs (96 to 109 atoms): 141 to 361 s each on 16 vCPUs (AMD EPYC, Intel Xeon).", "optB88-vdW single point on a slab in our DFT code, with a search for lower electronic states, 2 runs (96 to 109 atoms): 53 to 220 s each on 16 vCPUs (AMD EPYC, Intel Xeon).", "RPBE single point on a slab in our DFT code, with a search for lower electronic states, 2 runs (96 to 109 atoms): 92 to 125 s each on 16 vCPUs (Intel Xeon).", "searches for saddles and their ends with a learned potential, and not DFT (109 atoms): 30 s on one shared H100.", "rev-vdW-DF2 force constants of an adsorbate by finite differences in our DFT code, 3 runs (109 atoms): 486 to 1,524 s each on 16 vCPUs (AMD EPYC, Intel Xeon)."]}